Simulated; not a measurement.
{"material": "amorphous Pb₄₈Te₅₂ oxide", "family": "optical oxide films and glasses", "design": {"base": "Pb", "second": "Te", "second_percent": 52, "third": null, "third_percent": 0, "fourth": null, "fourth_percent": 0}, "nominal_atomic_percent": {"O": 60.32, "Pb": 19.05, "Te": 20.63}, "method": "The learned potential PET-MAD-S 1.6 cooled 6 melts of about 100 atoms (starting temperature 3400 to 3900 K) at 75 to 86 K/ps, with its pressure corrected to DFT's, to 45% of their starting temperature, and then to 300 K in a few ps. r²SCAN+rVV10 then relaxed each glass's atoms and volume at 0 K. Springs kept the hot anions from pairing. So fast a quench leaves more disorder than a real glass has, and the composition may really crystallise or unmix. VASP then calculated the cells in r²SCAN+rVV10 at one k-point, without spin. A cell counts as relaxed if no force is over 0.15 eV/Å. A learned potential proposes how the ions follow a strain or a field, and directions in which it slides are pinned. That can leave one cell's modulus a fifth too high. The moduli are Voigt's averages, an upper bound. Neighbours are counted within 1.32 times the cation's usual distance to its three nearest anions, and their means are over the cations. The mean bond length averages each kind of bond's median. The formation energy is from the elements' crystals and molecules, whose runs had their own cutoff and k-meshes, with no correction. The electrons' responses are plain r²SCAN's. The spectrum is of independent electrons on a finer mesh, with the empty bands raised by HSE06's shift. Tauc's line is fitted where α is 30,000 to 200,000 per cm, and no gap is given where it ends well below the cells' lowest transitions. The index is at 633 nm, from ε∞ in a finite field, with that spectrum's dispersion.", "check_against_measurements": {"summary": "Against measurements on dense films and bulk glasses of oxides and oxynitrides, this method's mean error, and its root-mean-square error in a change, were: density 1% low and 5% (45 cases); Young's modulus 18% low and 21% (29 cases); index 1% high and 3% (34 cases); dielectric constant κ 3% low and 37% (76 cases); Tauc gap 13% low and 23% (31 cases, and 1 with no value). Over amorphous materials of all sorts, they were 1% high and 2% for 50 bond lengths, and 1% high and 13% for 53 coordination numbers. No formation energy or thermal conductivity was compared.", "properties": {"density": {"bar": "met", "least_change_taken_as_resolved": "12%"}, "Young's modulus": {"bar": "missed, with an error in a change of 21% (23% among films), against a bar of 11% and 64% for predicting no change", "least_change_taken_as_resolved": "26%"}, "refractive index": {"bar": "missed, with an error in a change of 4.1% among films, against a bar of 3.5% and 19% for predicting no change", "least_change_taken_as_resolved": "7%"}, "dielectric constant κ": {"bar": "missed, with an error in a change of 37% (45% among films), against a bar of 15% and 90% for predicting no change", "least_change_taken_as_resolved": "57%"}, "Tauc gap": {"bar": "missed, with an error in a change of 23%, against a bar of 9% and 39% for predicting no change", "least_change_taken_as_resolved": "26%"}, "mean bond length": {"bar": "missed, with an error in a change of 2.7% among films, against a bar of 2% and 22% for predicting no change", "least_change_taken_as_resolved": "4%"}, "mean coordination number": {"bar": "missed, with an error in a change of 13% (15% among films), against a bar of 10% and 69% for predicting no change", "least_change_taken_as_resolved": "17%"}}}, "density_g_per_cm3": {"mean": 6.675, "standard_error": 0.041, "cells": 6}, "youngs_modulus_gpa": {"mean": 26.568, "standard_error": 1.566, "cells": 6}, "refractive_index": {"mean": 2.161, "standard_error": 0.015, "cells": 3}, "static_dielectric_constant": {"mean": 19.785, "standard_error": 0.231, "cells": 3}, "tauc_gap_ev": {"mean": 3.471, "standard_error": 0.055, "cells": 3}, "mean_coordination": {"mean": 4.466, "standard_error": 0.024, "cells": 6}, "mean_bond_length_angstrom": {"mean": 2.248, "standard_error": 0.007, "cells": 6}, "formation_energy_ev_per_atom": {"mean": -1.202, "standard_error": 0.003, "cells": 6}, "reuss_lower_bound_on_youngs_modulus_gpa": 20.66, "neighbours": {"O": {"Pb": {"number": 1.724, "median_distance_angstrom": 2.494}, "Te": {"number": 1.213, "median_distance_angstrom": 1.897}}, "Pb": {"O": {"number": 5.474, "median_distance_angstrom": 2.494}}, "Te": {"O": {"number": 3.54, "median_distance_angstrom": 1.897}}}, "spectrum": {"note": "Near and below the gap it includes the defect states that so fast a quench leaves.", "photon_energy_ev": [2.5, 3.0, 3.5, 4.0, 4.5, 5.0, 5.5, 6.0, 6.5], "epsilon_2": [0.0, 0.0, 0.035, 0.714, 2.271, 3.925, 5.201, 5.614, 5.686]}, "notes_on_the_results": {"remarks": ["Cell 3 gave no response to a field. The electrons didn't reach self-consistency.", "HSE06's highest filled and lowest empty levels at Γ, which may be a defect's, lie 3.35, 3.53, 3.65, 3.66 eV apart in the cells. It puts the six levels on each side of the gap 0.73 eV further apart, on average, than r²SCAN does.", "Tauc's line is fitted to the cells' mean r²SCAN spectrum of independent electrons, raised by that much, where α is 30,000 to 200,000 cm⁻¹. α first reaches 10,000 cm⁻¹ at 3.70 eV and 100,000 cm⁻¹ at 4.20 eV.", "The cells' own indices are 2.185, 2.133, 2.162, and those cells' mean density is 6.643 g/cm³."]}, "run_times": ["melt and quench on the learned potential PET-MAD-S 1.6 (with VASP's single points, to correct its pressure), 6 runs (98 to 101 atoms): 4,454 to 5,126 s each on 4 vCPUs (Intel Xeon).", "r²SCAN+rVV10 relaxation in VASP, 6 runs (98 to 101 atoms): 620 to 4,064 s each on 16 vCPUs (AMD EPYC, Intel Xeon).", "r²SCAN response to a field in VASP, 3 runs (98 to 101 atoms): 1,217 to 2,697 s each on 16 vCPUs (AMD EPYC, Intel Xeon).", "r²SCAN+rVV10 force constants in VASP, 3 runs (98 to 101 atoms): 852 to 1,118 s each on 16 vCPUs (AMD EPYC, Intel Xeon).", "r²SCAN+rVV10 elastic constants in VASP, 6 runs (98 to 101 atoms): 1,243 to 1,609 s each on 16 vCPUs (AMD EPYC, Intel Xeon).", "HSE06 levels in VASP, 4 runs (98 to 101 atoms): 313 to 456 s each on 16 vCPUs (AMD EPYC, Intel Xeon).", "r²SCAN optical spectrum in VASP, 4 runs (98 to 101 atoms): 744 to 2,589 s each on 16 vCPUs (AMD EPYC, Intel Xeon).", "r²SCAN response to a field in VASP, with no result: 7,435 s on 16 vCPUs (AMD EPYC)."]}